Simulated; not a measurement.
{"formula": "Zr3Al3Si2", "space_group": "P-62m", "property": "optical response and colour of a metal", "method": {"name": "r²SCAN", "program": "dft", "known_error": "In our tests on 21 metals, its reflectance near 633 nm missed the measured one by 4 percentage points in the median, but by 19 to 28 in copper, TiN and AuAl₂, and in an earlier test by 38 in VN."}, "notes": ["The spectrum is that of independent particles, without local fields or spin–orbit coupling. The free electrons' damping isn't calculated, but taken as 0.1 eV. The transitions between bands are smeared by 0.1 eV, and their lifetimes, which would smooth peaks and dips, are left out.", "A reflectance is a flat surface's at normal incidence, and the colour is that of its mirror reflection in daylight. They and ε are means over polarisations. The film is free-standing and has that mean ε, and the sunlight is AM1.5G. The sphere is far smaller than the wavelength, and a value for a range is a mean over photon energy. The dip is the lowest clear local minimum from 390 to 750 nm, and its place is only rough.", "The lowest plasmon is taken as the first energy at which ε₁ rises through zero with an ε₂ under 2, or under 5 if that zero is sharp. The strongest peak of energy loss can lie far higher. Over 8 eV ε₁ often grazes zero, so the plasmon can be many eV wide, and another zero could have counted. Its energy hasn't been tested against measurement."], "structure": {"cell": {"a": 6.583, "c": 3.787}, "sites": [["Zr", "3f", 0.3824, 0, 0], ["Al", "3g", 0.7546, 0, 0.5], ["Si", "2d", "1/3", "2/3", 0.5]], "relaxed_in": "r²SCAN", "starting_structure": "a calculated one from the Alexandria database"}, "values": {"unscreened_plasma_energy_of_free_electrons_eV": 2.24, "least_unscreened_plasma_energy_over_polarisations_eV": 1.61, "polarisation_of_plasmon_and_onset": "across c", "lowest_plasmon_eV": 17.09, "interband_onset_eV": null, "reflectance_percent": {"450 nm": 50, "550 nm": 54, "633 nm": 53, "650 nm": 52}, "permittivity_at_633_nm": {"ε1": 8.5, "ε2": 24}, "dip_in_reflectance": {"wavelength_nm": 490, "reflectance_percent": 46}, "interband_ε2": {"0.5 eV": 25, "0.75 eV": 60, "1 eV": 40, "1.25 eV": 29, "1.5 eV": 26, "2 eV": 24, "3 eV": 20, "5 eV": 13}, "colour_CIELAB": {"L*": 78, "a*": 2, "b*": 3, "C*": 4}, "sunlight_absorbed_by_an_opaque_piece_percent": 45, "daylight_through_a_10_nm_film_percent": 21, "width_of_hyperbolic_range_eV": 0.0, "absorption_of_a_small_sphere_in_water_um2_per_um3": {"400 to 700 nm": 11, "700 to 1350 nm": 4.4}, "mean_interband_ε2_from_800_to_2500_nm": 38}, "ground_state": {"method": "r²SCAN", "program": "dft", "energy_above_hull_meV_per_atom": 71, "magnetic_order": "none"}, "notes_on_the_results": {"notes": ["The free electrons' plasma energy is 2.24 eV (2.5 across c and 1.6 along c). The plasmon is given for light polarised across c, where the crystal conducts best. That polarisation's ε₁ first rises through zero at 0.36 eV, but with an ε₂ of 37 that is too damped to count as a plasmon. The lowest zero that is sharp, or has little loss, is the plasmon at 17.09 eV.", "Up to 8 eV, the mean ε₂ of the transitions between bands has local peaks of 60 at 0.8 eV and 23 at 2.8 eV. For light polarised across c, the ε₂ of the transitions between bands is already over 1 at 0.3 eV, the lowest energy that is looked at, so no onset is given. A clear window, in which it stays under 1 just above the plasmon, is looked for only where the plasmon lies under 5 eV.", "At 633 nm, by axis, ε is 14 + 21i across c and −2.5 + 28i along c. Depending on the polarisation, it reflects 50% across c and 61% along c, a contrast of 11 points.", "Between 0.5 and 5 eV, a small sphere of it in water absorbs with its most prominent peak at 2.40 eV, where its cross-section for each volume is 14 μm² per μm³ and ε is −0.91 + 11i for the polarisation that absorbs most. By 5 eV that cross-section has risen further, to 41. The sphere's plasmon needs ε₁ near −3.5 and a small ε₂.", "From 3.20 eV to 3.87 eV, ε₁ is negative for one polarisation and positive for another, and that is the widest of several such stretches. But to count as hyperbolic it has to be larger in size than ε₂ in both, and no such range is 0.05 eV wide. Within that stretch it comes nearest at 3.64 eV, where ε is −3.5 + 16i across c and 9.6 + 17i along c."]}, "run_times": {"this_property": ["r²SCAN single point with independent-particle optics (8 atoms, 588 k-points, 85 bands, k·p interpolation between the k-points): 73 s on 4 vCPUs (AMD EPYC)."]}}